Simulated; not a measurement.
{"formula": "CuAuAl4", "space_group": "P4/mmm", "property": "surface energy and work function", "of": {"face": "(0 0 1)", "terminations": ["Au, with 2 Al at 1.59 Å beneath it as cut", "2 Al, with Cu at 1.39 Å beneath it as cut"]}, "method": {"name": "r²SCAN on a slab", "program": "dft", "known_error": "In our r²SCAN tests, work functions were 0.2 eV too low on average and up to 0.7 (37 faces of 16 crystals), and five elements' mean surface energies within 21% of measurement; compounds' are untested."}, "notes": ["The surface stress is rough: in our test on one face of a metal, it went from 0.8 to 1.9 N/m with the mesh and the thickness.", "The cut breaks 23.6 Au–Al (2.61 Å) and 11.8 Al–Al (3.19 Å) bonds per nm², for the two new faces together.", "The slab's two sides differ, so its energy and stress are their means, and any pair of numbers is in the order of the terminations.", "The slab is bare and stoichiometric. A learned potential (PET-OMat) chose its cut and starting positions, from which r²SCAN relaxed it, with its middle held. A reconstruction may have been missed, and no other thickness was tried.", "The values leave out spin–orbit coupling."], "structure": {"cell": {"a": 4.121, "c": 5.977}, "sites": [["Cu", "1a", 0, 0, 0], ["Au", "1d", 0.5, 0.5, 0.5], ["Al", "4i", 0, 0.5, 0.2333]], "relaxed_in": "r²SCAN", "starting_structure": "a calculated one from the Alexandria database", "slab": {"atoms": 18, "thickness_A": 17.9, "surface_cell": {"a": 4.12, "b": 4.12, "gamma": 90.0}}}, "values": {"mean_surface_energy_J_per_m2": 1.61, "work_function_eV": [4.09, 4.27], "mean_tensile_surface_stress_averaged_over_directions_N_per_m": 0.5, "outer_atoms_move_out_from_slab_middle_A": [{"Au": -0.16}, {"Al": 0.0}]}, "ground_state": {"method": "r²SCAN", "program": "dft", "energy_above_hull_meV_per_atom": 5, "magnetic_order": "none"}, "notes_on_the_results": {"notes": ["Another cut of this face gives 1.51 J/m²."]}, "run_times": {"this_property": ["The learned potential PET-OMat, first guess at the structure, which DFT may not use (6 atoms): 10 s on 4 vCPUs (AMD EPYC).", "The learned potential PET-OMat, screening and relaxations of candidate slabs, 3 runs (at most 112 atoms): from 51 s (1 face) to 3.9 min (13 faces) on 16 vCPUs (AMD EPYC), summing to 5.8 min.", "r²SCAN relaxation in a fixed cell, 5 runs (cell with vacuum): from 15 s (18 atoms, 81 k-points, 4 steps) to 79 s (48 atoms, 36 k-points, 4 steps) on 16 vCPUs (Intel Xeon), summing to 3.3 min.", "r²SCAN single point, 7 runs: from 12 s (12 atoms, 1,120 k-points) to 70 s (48 atoms, 70 k-points, cell with vacuum) on 16 vCPUs (Intel Xeon), summing to 4.4 min.", "r²SCAN single point, 3 runs (6 atoms): from 16 s (2,156 k-points) to 60 s (2,240 k-points) on 4 vCPUs (Intel Xeon), summing to 2.0 min.", "Together these used 3.7 vCPU-hours.", "These runs were for 5 cuts of its faces together."]}}